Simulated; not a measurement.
{"material": "ScSi on AlSb(001)", "family": "semiconductors under one contact", "design": {"semiconductor": "AlSb", "face": "(001)", "contact": "ScSi"}, "name": "ScSi on AlSb(001)", "semiconductor": "AlSb", "semiconductor_face": "(001)", "contact": "ScSi", "contact_structure": "CrB type", "contact_space_group": "Cmcm", "spin": "none, so any magnetic order is left out", "terminating_element": null, "segregated_element": null, "method": "Periodic cells of alternating semiconductor and contact, each with two interfaces and its own orientation of the contact, which takes the strain. The learned potential PET-MAD chose each cell's endings and arrangement. Our DFT code then relaxed all but the semiconductor's middle in r²SCAN (PAW, 480 eV). A barrier joins r²SCAN's Fermi level to the bulk's HSE06 band edges through the electrostatic potential in that middle, with spin–orbit coupling in the valence edge. It and the interface energy are means of the cell's two interfaces. The interface energy is against the bulk semiconductor and the strained contact, whose strain energy is the learned potential's, at the chemical potentials given, which are in the middle of any range that is left free, and against the pure element for any added atoms. That with no reservoir has each cell at the potentials that favour it least, of those that the two crystals allow. A relaxation has settled once its forces are under 0.12 eV/Å and the next step promises under 0.03 eV, or once they are under 0.35 eV/Å and two steps have gained under 0.03 eV.", "check_against_measurements": {"summary": "The calculated electron barriers were compared with 84 published values, for cleanly laid metals and a few silicides on 16 semiconductors, and their difference between two semiconductors under one contact was 0.42 eV off (root mean square), or 0.38 eV without two partly finished cases. Diamond, SiC, GaN and ZnO were then set aside, as their barriers had been 0.6 to 1.2 eV off in separate checks of changing the contact, and on the other eleven it was 0.30 eV off, against 0.58 eV for predicting none, with barriers that were 0.16 eV too low on average, and nearly 0.4 eV on ZnS, ZnTe and CdTe. The difference between two contacts on one III–V crystal was worse than predicting none, and so was that between two nitrides or other such compounds on Si or Ge. On Ge, counting a later comparison, six of the seven contacts that were calculated under 0.35 eV measure 0.49 to 0.60. The ordered alloys, InAs, GaSb, AlSb, AlP, BP, BAs, BeTe, CdSe, the polar faces of CdS, compound contacts on any of these but Si and Ge, hole barriers, interface energies and the effect of changing the face are unchecked.", "properties": {"electron barrier": {"bar": "missed, with an error in a change of 0.42 eV, against a bar of 0.40 and 1.50 for predicting no change, once two partly finished cases are counted", "least_change_taken_as_resolved": "0.45 eV"}}, "failed": {"a barrier's change between two contacts on one III–V crystal": "an error in a change of 0.22 eV, against a bar of 0.40 and 0.17 for predicting no change", "a barrier's change between two nitrides or other such compounds on Si or Ge": "an error in a change of 0.36 eV, against a bar of 0.40 and 0.26 for predicting no change"}}, "notes": ["every interface is clean and at 0 K; the search lets the outer 3 to 4 Å of each crystal mix, which for a reactive metal can take up most or all of the contact, as that may be only 11 Å thick", "the search is short and can miss the lowest arrangement, and the barriers have no image lowering or band bending", "the k-mesh is shifted to leave out the zone's centre, so states at a band's very edge aren't sampled; a negative barrier means that the Fermi level lies in the band, and its size is rough", "VASP supplied the band edges' small steps from the k-mesh to the true extrema, and the spin–orbit shift"], "caution": "Some of these results are doubtful; see the notes after them.", "electron_barrier_eV": 0.73, "hole_barrier_eV": 0.84, "hse06_band_gap_eV": 1.57, "interface_energy_J_per_m2": 0.21, "interface_energy_with_no_reservoir_J_per_m2": 1.23, "values_are": "means over the cells", "cells_without_a_result": 0, "barrier_standard_error_eV": 0.1, "barrier_standard_error_is": "from the 0.14 eV by which such a contact's cells usually scatter", "chemical_potentials_against_the_elements_eV": {"Al": -0.27, "Sb": -0.27, "Sc": -0.89, "Si": -0.89}, "cells": [{"contact_face": "(010)", "contact_strains_percent": [6.7, -2.1], "area_angstrom2": 76.4, "formula": "Al32Sb38Sc31Si20", "electron_barrier_eV": 0.77, "hole_barrier_eV": 0.8, "interface_energy_J_per_m2": -0.12, "rough_electron_barriers_at_the_semiconductors_upper_and_lower_faces_from_the_field_in_its_middle_eV": [0.86, 0.68], "k_mesh": [4, 4, 1], "largest_force_eV_per_angstrom": 0.043, "relaxation_settled": true, "thickest_mixed_layer_angstrom": 2.5, "contact_atoms": 51, "contact_atoms_over_3.6_angstrom_from_the_semiconductors": 30, "structure_from_the_learned_potential": {"lattice_angstrom": [[8.74, 0.0, 0.0], [0.0, 8.74, 0.0], [0.982, -1.956, 39.286]], "species": ["Si", "Si", "Si", "Si", "Si", "Sc", "Sc", "Sc", "Sc", "Sc", "Sc", "Sc", "Sc", "Sc", "Sc", "Sb", "Sb", "Sb", "Sb", "Sb", "Al", "Al", "Al", "Al", "Sc", "Sb", "Sb", "Sb", "Sb", "Al", "Al", "Al", "Al", "Sb", "Sb", "Sb", "Sb", "Al", "Al", "Al", "Al", "Sb", "Sb", "Sb", "Sb", "Al", "Al", "Al", "Al", "Sb", "Sb", "Sb", "Sb", "Al", "Al", "Al", "Al", "Sb", "Sb", "Sb", "Sb", "Al", "Al", "Al", "Al", "Sb", "Sb", "Sb", "Sb", "Al", "Al", "Al", "Al", "Sb", "Sb", "Sb", "Sb", "Al", "Al", "Al", "Al", "Sb", "Sb", "Sb", "Sb", "Sb", "Sc", "Sc", "Sc", "Sc", "Sc", "Sc", "Sc", "Sc", "Sc", "Sc", "Si", "Si", "Si", "Si", "Si", "Si", "Si", "Si", "Si", "Si", "Sc", "Sc", "Sc", "Sc", "Sc", "Sc", "Sc", "Sc", "Sc", "Sc", "Si", "Si", "Si", "Si", "Si"], "cartesian_positions_angstrom": [[7.746, 4.132, -17.201], [5.996, 7.622, -17.208], [0.765, 0.637, -17.204], [2.504, 5.88, -17.181], [4.253, 2.384, -17.182], [8.618, 6.753, -16.678], [6.872, 1.516, -16.673], [1.639, 3.248, -16.636], [3.388, 8.496, -16.62], [5.119, 5.007, -16.612], [7.709, 4.125, -14.46], [0.841, 0.667, -14.46], [5.974, 7.592, -14.463], [2.505, 5.913, -14.382], [4.253, 2.377, -14.381], [8.601, 6.796, -13.812], [6.94, 1.463, -13.772], [1.586, 3.309, -13.664], [3.441, 8.488, -13.598], [5.086, 5.001, -13.587], [2.95, 2.203, -11.566], [5.642, 2.272, -11.581], [1.399, 6.46, -11.488], [7.543, 6.596, -11.288], [4.252, 6.604, -11.192], [2.157, 0.035, -10.134], [6.417, 0.052, -10.149], [6.526, 4.373, -10.119], [2.322, 4.34, -10.0], [8.68, 0.033, -8.556], [0.025, 4.354, -8.541], [4.305, 8.705, -8.486], [4.427, 4.386, -8.409], [4.373, 6.567, -6.917], [4.381, 2.157, -6.958], [-0.009, 6.567, -7.018], [-0.006, 2.189, -6.972], [6.555, 2.185, -5.408], [6.555, 6.555, -5.408], [2.185, 2.185, -5.408], [2.185, 6.555, -5.408], [6.555, 4.37, -3.863], [6.555, 0.0, -3.863], [2.185, 4.37, -3.863], [2.185, 0.0, -3.863], [0.0, 0.0, -2.318], [0.0, 4.37, -2.318], [4.37, 0.0, -2.318], [4.37, 4.37, -2.318], [0.0, 2.185, -0.772], [0.0, 6.555, -0.772], [4.37, 2.185, -0.772], [4.37, 6.555, -0.772], [2.185, 6.555, 0.772], [2.185, 2.185, 0.772], [6.555, 6.555, 0.772], [6.555, 2.185, 0.772], [2.185, 0.0, 2.318], [2.185, 4.37, 2.318], [6.555, 0.0, 2.318], [6.555, 4.37, 2.318], [4.37, 4.37, 3.863], [4.37, 0.0, 3.863], [0.0, 4.37, 3.863], [0.0, 0.0, 3.863], [4.37, 6.555, 5.408], [4.37, 2.185, 5.408], [0.0, 6.555, 5.408], [0.0, 2.185, 5.408], [6.537, 2.038, 6.967], [6.585, 6.459, 6.933], [2.201, 2.331, 6.965], [2.152, 6.641, 6.932], [2.377, 0.115, 8.457], [6.364, 4.25, 8.466], [6.719, 8.578, 8.545], [2.025, 4.526, 8.549], [4.476, 7.911, 9.889], [4.261, 5.199, 9.893], [8.477, 4.344, 10.04], [0.266, 0.024, 10.033], [-0.007, 2.178, 11.735], [7.055, 5.74, 12.026], [1.669, 7.355, 12.022], [5.231, 0.486, 12.123], [3.495, 3.871, 12.121], [4.364, 6.547, 12.695], [2.575, 1.267, 12.819], [6.152, 3.089, 12.82], [0.876, 4.757, 12.897], [7.849, 8.339, 12.895], [-0.009, 2.174, 14.96], [7.005, 5.655, 15.009], [1.718, 7.434, 15.006], [5.212, 0.419, 15.036], [3.514, 3.93, 15.034], [4.364, 6.546, 15.541], [2.599, 1.316, 15.562], [6.128, 3.036, 15.564], [0.88, 4.79, 15.593], [7.848, 8.302, 15.592], [0.859, 0.44, 17.139], [4.361, 2.175, 17.148], [2.625, 5.68, 17.14], [7.866, 3.911, 17.14], [6.1, 7.411, 17.141], [1.744, 3.049, 17.763], [5.243, 4.791, 17.757], [3.482, 8.298, 17.756], [-0.007, 6.546, 17.755], [6.98, 1.301, 17.763], [0.866, 0.429, 19.9], [4.36, 2.174, 19.909], [2.621, 5.672, 19.903], [7.855, 3.917, 19.899], [6.102, 7.413, 19.904], [1.747, 3.048, 20.519], [5.234, 4.792, 20.524], [3.494, 8.293, 20.521], [-0.008, 6.545, 20.503], [6.974, 1.303, 20.52]]}, "structure_relaxed_in_r2scan": {"lattice_angstrom": [[8.74, 0.0, 0.0], [0.0, 8.74, 0.0], [0.998, -1.975, 39.324]], "species": ["Si", "Si", "Si", "Si", "Si", "Sc", "Sc", "Sc", "Sc", "Sc", "Sc", "Sc", "Sc", "Sc", "Sc", "Sb", "Sb", "Sb", "Sb", "Sb", "Al", "Al", "Al", "Al", "Sc", "Sb", "Sb", "Sb", "Sb", "Al", "Al", "Al", "Al", "Sb", "Sb", "Sb", "Sb", "Al", "Al", "Al", "Al", "Sb", "Sb", "Sb", "Sb", "Al", "Al", "Al", "Al", "Sb", "Sb", "Sb", "Sb", "Al", "Al", "Al", "Al", "Sb", "Sb", "Sb", "Sb", "Al", "Al", "Al", "Al", "Sb", "Sb", "Sb", "Sb", "Al", "Al", "Al", "Al", "Sb", "Sb", "Sb", "Sb", "Al", "Al", "Al", "Al", "Sb", "Sb", "Sb", "Sb", "Sb", "Sc", "Sc", "Sc", "Sc", "Sc", "Sc", "Sc", "Sc", "Sc", "Sc", "Si", "Si", "Si", "Si", "Si", "Si", "Si", "Si", "Si", "Si", "Sc", "Sc", "Sc", "Sc", "Sc", "Sc", "Sc", "Sc", "Sc", "Sc", "Si", "Si", "Si", "Si", "Si"], "cartesian_positions_angstrom": [[7.737, 4.15, -17.222], [5.978, 7.656, -17.223], [0.739, 0.653, -17.221], [2.493, 5.894, -17.189], [4.24, 2.403, -17.183], [8.592, 6.769, -16.711], [6.867, 1.551, -16.683], [1.613, 3.252, -16.64], [3.356, 8.514, -16.632], [5.124, 5.035, -16.628], [7.719, 4.165, -14.493], [0.813, 0.687, -14.488], [5.973, 7.65, -14.479], [2.474, 5.922, -14.401], [4.245, 2.389, -14.404], [8.582, 6.84, -13.826], [6.935, 1.523, -13.768], [1.579, 3.311, -13.648], [3.432, 8.504, -13.611], [5.07, 5.02, -13.629], [2.941, 2.2, -11.578], [5.62, 2.276, -11.595], [1.432, 6.432, -11.548], [7.558, 6.563, -11.284], [4.221, 6.589, -11.335], [2.155, 0.024, -10.121], [6.419, 0.033, -10.154], [6.544, 4.345, -10.09], [2.338, 4.336, -9.958], [8.675, 0.012, -8.568], [0.046, 4.344, -8.537], [4.295, 8.699, -8.487], [4.439, 4.375, -8.391], [4.372, 6.564, -6.905], [4.39, 2.146, -6.939], [-0.009, 6.556, -7.008], [-0.008, 2.173, -6.967], [6.555, 2.185, -5.408], [6.555, 6.555, -5.408], [2.185, 2.185, -5.408], [2.185, 6.555, -5.408], [6.555, 4.37, -3.863], [6.555, 0.0, -3.863], [2.185, 4.37, -3.863], [2.185, 0.0, -3.863], [0.0, 0.0, -2.318], [0.0, 4.37, -2.318], [4.37, 0.0, -2.318], [4.37, 4.37, -2.318], [0.0, 2.185, -0.772], [0.0, 6.555, -0.772], [4.37, 2.185, -0.772], [4.37, 6.555, -0.772], [2.185, 6.555, 0.772], [2.185, 2.185, 0.772], [6.555, 6.555, 0.772], [6.555, 2.185, 0.772], [2.185, 0.0, 2.318], [2.185, 4.37, 2.318], [6.555, 0.0, 2.318], [6.555, 4.37, 2.318], [4.37, 4.37, 3.863], [4.37, 0.0, 3.863], [0.0, 4.37, 3.863], [0.0, 0.0, 3.863], [4.37, 6.555, 5.408], [4.37, 2.185, 5.408], [0.0, 6.555, 5.408], [0.0, 2.185, 5.408], [6.542, 2.041, 6.97], [6.592, 6.466, 6.94], [2.198, 2.326, 6.969], [2.148, 6.638, 6.941], [2.373, 0.114, 8.454], [6.367, 4.252, 8.456], [6.71, 8.584, 8.555], [2.03, 4.519, 8.556], [4.46, 7.906, 9.922], [4.277, 5.197, 9.925], [8.46, 4.317, 10.065], [0.28, 0.05, 10.063], [-0.007, 2.18, 11.778], [7.057, 5.712, 12.022], [1.671, 7.384, 12.016], [5.224, 0.484, 12.111], [3.504, 3.874, 12.112], [4.364, 6.549, 12.707], [2.599, 1.295, 12.863], [6.128, 3.06, 12.865], [0.912, 4.782, 12.902], [7.815, 8.317, 12.903], [-0.007, 2.176, 14.958], [6.995, 5.645, 15.006], [1.73, 7.45, 15.004], [5.214, 0.417, 15.037], [3.513, 3.937, 15.039], [4.362, 6.548, 15.529], [2.605, 1.319, 15.58], [6.123, 3.032, 15.581], [0.88, 4.798, 15.592], [7.844, 8.299, 15.591], [0.866, 0.44, 17.162], [4.361, 2.175, 17.186], [2.616, 5.687, 17.154], [7.861, 3.912, 17.165], [6.109, 7.407, 17.154], [1.742, 3.056, 17.761], [5.236, 4.796, 17.758], [3.49, 8.299, 17.759], [-0.009, 6.547, 17.754], [6.982, 1.296, 17.763], [0.864, 0.432, 19.913], [4.362, 2.17, 19.944], [2.619, 5.673, 19.925], [7.858, 3.924, 19.921], [6.099, 7.418, 19.92], [1.746, 3.043, 20.516], [5.231, 4.794, 20.539], [3.487, 8.29, 20.534], [-0.013, 6.555, 20.506], [6.976, 1.306, 20.526]]}}, {"contact_face": "(021)", "contact_strains_percent": [3.2, 0.4], "area_angstrom2": 76.4, "formula": "Al32Sb36Sc32Si24", "electron_barrier_eV": 0.68, "hole_barrier_eV": 0.89, "interface_energy_J_per_m2": 0.53, "rough_electron_barriers_at_the_semiconductors_upper_and_lower_faces_from_the_field_in_its_middle_eV": [0.78, 0.59], "k_mesh": [4, 4, 1], "largest_force_eV_per_angstrom": 0.063, "relaxation_settled": true, "thickest_mixed_layer_angstrom": 1.4, "contact_atoms": 56, "contact_atoms_over_3.6_angstrom_from_the_semiconductors": 39, "structure_from_the_learned_potential": {"lattice_angstrom": [[8.74, 0.0, 0.0], [0.0, 8.74, 0.0], [-2.682, -2.866, 40.417]], "species": ["Sc", "Sc", "Sc", "Sc", "Sc", "Sc", "Si", "Si", "Si", "Si", "Si", "Si", "Sc", "Sc", "Sc", "Sc", "Sc", "Sc", "Sb", "Sc", "Sb", "Sb", "Sb", "Al", "Al", "Al", "Al", "Sb", "Sb", "Sb", "Sb", "Al", "Al", "Al", "Al", "Sb", "Sb", "Sb", "Sb", "Al", "Al", "Al", "Al", "Sb", "Sb", "Sb", "Sb", "Al", "Al", "Al", "Al", "Sb", "Sb", "Sb", "Sb", "Al", "Al", "Al", "Al", "Sb", "Sb", "Sb", "Sb", "Al", "Al", "Al", "Al", "Sb", "Sb", "Sb", "Sb", "Al", "Al", "Al", "Al", "Sb", "Sb", "Sb", "Sb", "Al", "Al", "Al", "Sc", "Sb", "Al", "Sb", "Sb", "Sb", "Sc", "Sc", "Sc", "Sc", "Sc", "Sc", "Si", "Si", "Si", "Si", "Si", "Si", "Sc", "Sc", "Sc", "Sc", "Sc", "Sc", "Si", "Si", "Si", "Si", "Si", "Si", "Sc", "Sc", "Sc", "Sc", "Sc", "Sc", "Si", "Si", "Si", "Si", "Si", "Si"], "cartesian_positions_angstrom": [[5.98, 8.687, -18.334], [0.165, 5.793, -18.248], [3.06, 2.87, -18.311], [6.555, 3.462, -18.098], [0.708, 0.504, -18.109], [3.625, 6.325, -18.08], [0.392, 3.08, -17.057], [3.246, 8.878, -17.034], [6.186, 6.017, -16.944], [7.844, 7.69, -16.397], [4.953, 1.85, -16.575], [2.051, 4.678, -16.218], [7.446, 1.506, -15.575], [1.692, 7.278, -15.428], [5.126, 8.032, -15.308], [4.636, 4.318, -15.393], [2.189, 1.94, -15.318], [8.102, 4.877, -15.235], [0.108, 6.76, -13.055], [2.121, 4.452, -13.221], [4.272, 6.386, -13.17], [0.004, 2.456, -13.201], [4.362, 2.028, -13.336], [6.546, 6.556, -11.672], [6.511, 2.188, -11.672], [2.197, 6.665, -11.404], [2.246, 2.023, -11.6], [6.528, 8.746, -10.122], [6.551, 4.372, -10.127], [2.21, 4.304, -10.047], [2.18, 8.779, -9.88], [4.413, 4.377, -8.513], [8.716, 4.345, -8.536], [4.434, 0.03, -8.451], [8.646, 8.737, -8.47], [4.376, 6.557, -6.968], [4.384, 2.216, -6.948], [-0.005, 6.528, -6.98], [-0.012, 2.188, -6.962], [6.555, 2.185, -5.408], [6.555, 6.555, -5.408], [2.185, 2.185, -5.408], [2.185, 6.555, -5.408], [6.555, 4.37, -3.863], [6.555, 0.0, -3.863], [2.185, 4.37, -3.863], [2.185, 0.0, -3.863], [0.0, 0.0, -2.318], [0.0, 4.37, -2.318], [4.37, 0.0, -2.318], [4.37, 4.37, -2.318], [0.0, 2.185, -0.772], [0.0, 6.555, -0.772], [4.37, 2.185, -0.772], [4.37, 6.555, -0.772], [2.185, 6.555, 0.772], [2.185, 2.185, 0.772], [6.555, 6.555, 0.772], [6.555, 2.185, 0.772], [2.185, 0.0, 2.318], [2.185, 4.37, 2.318], [6.555, 0.0, 2.318], [6.555, 4.37, 2.318], [4.37, 4.37, 3.863], [4.37, 0.0, 3.863], [0.0, 4.37, 3.863], [0.0, 0.0, 3.863], [4.37, 6.555, 5.408], [4.37, 2.185, 5.408], [0.0, 6.555, 5.408], [0.0, 2.185, 5.408], [6.56, 2.298, 6.984], [6.559, 6.609, 6.964], [2.171, 2.081, 6.896], [2.192, 6.49, 6.93], [2.185, 4.246, 8.367], [6.484, 0.071, 8.477], [2.071, 8.677, 8.514], [6.807, 4.475, 8.637], [4.356, 4.208, 9.877], [4.282, 8.512, 9.975], [8.619, 0.252, 10.073], [0.559, 5.246, 10.47], [3.513, 6.314, 11.39], [6.636, 3.744, 11.4], [0.396, 2.545, 11.478], [4.556, 1.867, 11.628], [7.664, 7.21, 11.898], [7.362, 1.199, 13.388], [4.582, 4.235, 13.422], [1.595, 7.047, 13.483], [5.078, 7.65, 13.598], [8.022, 4.698, 13.657], [2.225, 1.849, 13.651], [1.858, 4.384, 14.568], [4.729, 1.404, 14.723], [7.623, 7.252, 14.761], [0.56, 0.231, 15.167], [6.41, 3.099, 15.183], [3.494, 6.033, 15.233], [3.128, 8.595, 16.28], [6.054, 5.663, 16.288], [0.239, 2.774, 16.301], [3.708, 3.324, 16.472], [0.799, 6.226, 16.494], [6.609, 0.414, 16.488], [3.355, 5.884, 17.614], [6.27, 2.97, 17.597], [0.44, 0.07, 17.581], [5.023, 7.563, 18.101], [7.943, 4.638, 18.107], [2.117, 1.742, 18.104], [1.767, 4.289, 19.226], [4.671, 1.385, 19.216], [7.586, 7.205, 19.195], [8.161, 1.948, 19.389], [2.324, 7.779, 19.384], [5.244, 4.855, 19.392], [4.892, 7.431, 20.499], [7.798, 4.49, 20.512], [1.972, 1.598, 20.507], [6.574, 0.371, 20.984], [0.724, 6.175, 20.981], [3.656, 3.261, 21.031]]}, "structure_relaxed_in_r2scan": {"lattice_angstrom": [[8.74, 0.0, 0.0], [0.0, 8.74, 0.0], [-2.655, -2.836, 40.469]], "species": ["Sc", "Sc", "Sc", "Sc", "Sc", "Sc", "Si", "Si", "Si", "Si", "Si", "Si", "Sc", "Sc", "Sc", "Sc", "Sc", "Sc", "Sb", "Sc", "Sb", "Sb", "Sb", "Al", "Al", "Al", "Al", "Sb", "Sb", "Sb", "Sb", "Al", "Al", "Al", "Al", "Sb", "Sb", "Sb", "Sb", "Al", "Al", "Al", "Al", "Sb", "Sb", "Sb", "Sb", "Al", "Al", "Al", "Al", "Sb", "Sb", "Sb", "Sb", "Al", "Al", "Al", "Al", "Sb", "Sb", "Sb", "Sb", "Al", "Al", "Al", "Al", "Sb", "Sb", "Sb", "Sb", "Al", "Al", "Al", "Al", "Sb", "Sb", "Sb", "Sb", "Al", "Al", "Al", "Sc", "Sb", "Al", "Sb", "Sb", "Sb", "Sc", "Sc", "Sc", "Sc", "Sc", "Sc", "Si", "Si", "Si", "Si", "Si", "Si", "Sc", "Sc", "Sc", "Sc", "Sc", "Sc", "Si", "Si", "Si", "Si", "Si", "Si", "Sc", "Sc", "Sc", "Sc", "Sc", "Sc", "Si", "Si", "Si", "Si", "Si", "Si"], "cartesian_positions_angstrom": [[5.963, 8.66, -18.347], [0.138, 5.778, -18.254], [3.06, 2.845, -18.3], [6.558, 3.46, -18.12], [0.702, 0.503, -18.14], [3.615, 6.309, -18.11], [0.368, 3.07, -17.073], [3.25, 8.876, -17.055], [6.163, 5.98, -16.975], [7.813, 7.662, -16.418], [4.958, 1.822, -16.567], [2.042, 4.696, -16.266], [7.479, 1.461, -15.594], [1.624, 7.278, -15.505], [5.127, 7.993, -15.363], [4.611, 4.319, -15.431], [2.181, 1.966, -15.38], [8.104, 4.888, -15.281], [0.139, 6.782, -13.054], [2.144, 4.479, -13.306], [4.346, 6.373, -13.147], [0.004, 2.487, -13.207], [4.32, 2.051, -13.324], [6.592, 6.546, -11.647], [6.503, 2.225, -11.7], [2.235, 6.64, -11.411], [2.231, 2.075, -11.582], [6.542, 8.766, -10.124], [6.554, 4.37, -10.087], [2.203, 4.323, -10.014], [2.192, 8.782, -9.908], [4.406, 4.373, -8.506], [8.72, 4.356, -8.523], [4.439, 0.032, -8.469], [8.667, 8.747, -8.487], [4.375, 6.561, -6.958], [4.383, 2.209, -6.935], [-0.01, 6.544, -6.965], [-0.006, 2.191, -6.948], [6.555, 2.185, -5.408], [6.555, 6.555, -5.408], [2.185, 2.185, -5.408], [2.185, 6.555, -5.408], [6.555, 4.37, -3.863], [6.555, 0.0, -3.863], [2.185, 4.37, -3.863], [2.185, 0.0, -3.863], [0.0, 0.0, -2.318], [0.0, 4.37, -2.318], [4.37, 0.0, -2.318], [4.37, 4.37, -2.318], [0.0, 2.185, -0.772], [0.0, 6.555, -0.772], [4.37, 2.185, -0.772], [4.37, 6.555, -0.772], [2.185, 6.555, 0.772], [2.185, 2.185, 0.772], [6.555, 6.555, 0.772], [6.555, 2.185, 0.772], [2.185, 0.0, 2.318], [2.185, 4.37, 2.318], [6.555, 0.0, 2.318], [6.555, 4.37, 2.318], [4.37, 4.37, 3.863], [4.37, 0.0, 3.863], [0.0, 4.37, 3.863], [0.0, 0.0, 3.863], [4.37, 6.555, 5.408], [4.37, 2.185, 5.408], [0.0, 6.555, 5.408], [0.0, 2.185, 5.408], [6.557, 2.296, 6.998], [6.564, 6.589, 6.974], [2.17, 2.107, 6.906], [2.191, 6.501, 6.939], [2.165, 4.273, 8.376], [6.504, 0.058, 8.469], [2.078, 8.698, 8.499], [6.765, 4.464, 8.652], [4.334, 4.256, 9.911], [4.298, 8.525, 9.972], [8.636, 0.217, 10.088], [0.539, 5.235, 10.534], [3.489, 6.371, 11.386], [6.649, 3.667, 11.444], [0.399, 2.508, 11.452], [4.507, 1.915, 11.581], [7.675, 7.227, 11.926], [7.368, 1.176, 13.4], [4.567, 4.235, 13.427], [1.588, 7.018, 13.509], [5.101, 7.607, 13.621], [8.012, 4.719, 13.673], [2.219, 1.848, 13.665], [1.841, 4.366, 14.585], [4.732, 1.372, 14.709], [7.618, 7.238, 14.782], [0.573, 0.222, 15.169], [6.412, 3.085, 15.177], [3.492, 6.023, 15.238], [3.115, 8.569, 16.294], [6.027, 5.636, 16.311], [0.24, 2.77, 16.314], [3.715, 3.307, 16.44], [0.803, 6.234, 16.482], [6.618, 0.412, 16.485], [3.351, 5.873, 17.63], [6.268, 2.966, 17.604], [0.443, 0.064, 17.594], [5.021, 7.557, 18.124], [7.947, 4.636, 18.129], [2.121, 1.74, 18.116], [1.764, 4.276, 19.269], [4.665, 1.378, 19.267], [7.577, 7.199, 19.246], [8.174, 1.956, 19.37], [2.34, 7.791, 19.373], [5.262, 4.87, 19.395], [4.898, 7.443, 20.522], [7.808, 4.493, 20.525], [1.983, 1.602, 20.517], [6.594, 0.391, 21.004], [0.738, 6.182, 20.997], [3.667, 3.277, 21.034]]}}], "notes_on_the_results": {"notes": ["in cells 1 and 2 the two interfaces together are rich in the semiconductor's anions, as the search could choose among a face's endings and add atoms; a real contact with fewer to draw on could have another barrier", "in 1 of its 2 cells the two crystals have mixed, so the interface isn't abrupt: the barrier there is that of the mixed layer found, and not of the contact's own crystal and face, and the interface energy includes the heat of that reaction, as far as this thin cell and short search let it go", "the search could add or remove atoms at the chemical potentials given, as if from a reservoir, and the interface energy includes what that gained; had the two crystals been their only source, with pure elements left over, the same cells would give 1.23 J/m², or less if those elements reacted in turn"]}, "run_times": ["structure search with the learned potential PET-MAD, 2 runs (121 to 124 atoms): 463 to 491 s each on 16 vCPUs (Intel Xeon).", "r²SCAN relaxation in our DFT code, 2 runs (121 to 124 atoms): 94 to 127 s each on 16 vCPUs (AMD EPYC).", "r²SCAN single point in our DFT code (121 atoms): 574 s on 16 vCPUs (AMD EPYC).", "r²SCAN single point in our DFT code (124 atoms): 194 s on 16 vCPUs (AMD EPYC)."]}